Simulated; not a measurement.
{"formula": "AgBr", "space_group": "Fm-3m", "property": "relaxed structure and ground state", "method": {"name": "revPBE+D3", "program": "dft", "in_general": "The crystal is relaxed with density functional theory in a plane-wave PAW code, using revPBE+D3, with spin. That is revPBE, a GGA functional, with the D3(BJ) correction for dispersion forces. DFT starts from a learned potential's guess (PET-MAD or PET-OMat) where that lies near the starting structure, and from the starting structure too where the guess goes far. A few collinear magnetic orders are tried wherever a moment survives, and the relaxation keeps the starting symmetry unless such an order lowers it. All this is at 0 K, for perfectly ordered crystals, without zero-point energy, spin–orbit coupling or a Hubbard U."}, "structure": {"cell": {"a": 5.713}, "sites": [["Ag", "4a", 0, 0, 0], ["Br", "4b", 0.5, 0.5, 0.5]], "relaxed_in": "revPBE+D3", "starting_structure": "a measured one from the Crystallography Open Database", "before_relaxation": {"space_group": "Fm-3m", "cell": {"a": 5.772}, "sites": [["Ag", "4a", 0, 0, 0], ["Br", "4b", 0.5, 0.5, 0.5]]}}, "values": {"volume_Å3_per_atom": 23.3, "density_g_per_cm3": 6.69, "formation_energy_eV_per_atom": -0.265, "band_gap_eV": 0.79, "least_direct_gap_eV": 2.78, "magnetic_order": "none"}, "measured": ["Measured at an unlisted temperature: a = 5.772 Å (Hull and Keen, Physical Review B, 1999; COD 9011682). The relaxed volume is 3.0% smaller."], "notes_on_the_results": {"notes": ["Relaxed AgBr: space group Fm-3m, 2 atoms in the primitive cell, 23.30 Å³ per atom, 6.69 g/cm³", "Neighbours: Ag has 6 Br at 2.86 Å [AgBr₆ octahedron]. Br has 6 Ag at 2.86 Å.", "Formation energy: −0.265 eV per atom, from fcc Ag (space group Fm-3m) and solid Br₂ (space group Cmce).", "Magnetism: no moments. No lower state came from starting with parallel or opposed spins.", "Band gap (revPBE+D3): 0.79 eV, indirect, from L to Γ. The least direct gap is 2.78 eV, at Γ."]}, "run_times": {"this_calculation": ["revPBE+D3 single point, 5 runs: from 1 s (2 atoms, 6×6×6 k-mesh, spin-polarised) to 3 s (2 atoms, 9×9×9 k-mesh) on 4 vCPUs, summing to 10 s.", "revPBE+D3 relaxation (2 atoms, 7×7×7 k-mesh, 6 steps): 4 s on 4 vCPUs (Intel Xeon).", "revPBE+D3 single point with band energies, 4 runs (2 atoms, 8×8×8 k-mesh): from 1 s (bands at 97 k-points) to 1 s (bands at 7 k-points) on 4 vCPUs (Intel Xeon), summing to 4 s.", "s-dftd3, D3 dispersion energies at several volumes (2 atoms): 1 s on 4 vCPUs (AMD EPYC).", "Together these used 76 vCPU-seconds."]}}